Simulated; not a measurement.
{"formula": "YTaO4", "space_group": "P2/c", "property": "doping limits", "method": {"name": "r²SCAN supercells of the charged native defects, at one k-point, corrected for their size, and set against HSE06's band edges", "program": "VASP 6.6.1, with our DFT code for the band edges and the permittivity, and pydefect 0.10.1 for the correction", "known_error": "Where two crystals' limits differed by 0.75 eV or more, the one with the lower value had reached the higher measured carrier density in 26 of 26 p-type pairs, mostly against three oxides, and 36 of 47 n-type ones, and in wide gaps the limits can be too hopeful by 0.7 eV or more."}, "notes": ["The limits are from vacancies of Y, Ta and O; interstitial Y, Ta and O; the antisites O on Y, O on Ta, Y on O, Ta on O, Ta on Y and Y on Ta. Net charges are in brackets, with any spin. With its electrons paired, each is taken at its usual charges, or, if it has none, at growing charges of both signs, up to one that is too great for it, and beyond 4 only as far as its ions' full charges lead. Unpaired electrons are tried where one of those states has a level for them. A listed state needn't be the defect's stable one anywhere in the gap, and at a high charge may include carriers that the host traps beside it. The supercell has 72 atoms, and its images lie 9.5 Å apart. There, at one mean-value k-point, away from Γ, VASP relaxed 95 defect structures with PBEsol, and then, with r²SCAN, each defect's best at each charge that it held. A relaxation stops, often at its first step in the second functional, once it is predicted to gain under 4 meV more in the first or 8 meV in the second, and that gain is counted. One that runs out of steps may have up to 50 meV left. The size correction (after Kumagai and Oba) uses a static permittivity of 13 to 21 by axis.", "A limit is the Fermi level at which the first of these native defects costs nothing, and says nothing of whether a dopant dissolves or is shallow.", "The remaining notes are on the crystal's structure and ground state.", "In a wide-gap oxide of Ti, V, Nb, Ta, Mo or W, the gap in r²SCAN is typically 0 to 15% below the measured edge of absorption, by our tests."], "caution": "Some of these results are doubtful; see the notes after them.", "structure": {"cell": {"a": 5.115, "b": 5.459, "c": 5.305, "beta": 96.46}, "sites": [["Y", "2e", 0, 0.234, 0.25], ["Ta", "2f", 0.5, 0.6947, 0.25], ["O", "4g", 0.2512, 0.0841, 0.5994], ["O", "4g", 0.2683, 0.4367, 0.9925]], "relaxed_in": "r²SCAN", "starting_structure": "a measured one from the Crystallography Open Database"}, "values": {"host_band_gap_eV": 5.67, "p_type_limit_above_valence_band_eV": 1.12, "n_type_limit_below_conduction_band_eV": 0.39, "growth_for_these_limits": "the best for each doping", "are_only_lower_bounds": true}, "ground_state": {"method": "r²SCAN", "program": "our DFT code", "energy_above_hull_meV_per_atom": 0, "magnetic_order": "none"}, "notes_on_the_results": {"notes": ["Aligned by the mean electrostatic potential, HSE06's valence-band top lies 0.73 eV below r²SCAN's, and its conduction-band bottom 0.38 eV above r²SCAN's, whose gap is 4.56 eV with the supercell's settings. These values leave out spin–orbit coupling, which narrows the ground state's gap by 0.03 eV. HSE06 can make a gap this wide too narrow, and both limits too hopeful. In our tests the limits were up to 0.7 eV too hopeful in main-group oxides and nitrides, and the gaps fell shortest in salts, while those of titanates and a tantalate were about right. The chemical potentials are bounded by the crystal's competing phases, calculated in our DFT code with r²SCAN at 0 K, and by O₂ at 1000 K and 1 bar, with free energies from CODATA and the NIST-JANAF tables. Any lower form of its own formula is ignored.", "p-type limit: 1.12 eV, counted from the valence-band top into the gap. With the Fermi level there, the O vacancy (2+) costs nothing. This is in the growth that favours p-type doping most, with chemical potentials, counted from the elements at 0 K, of −8.10 eV for Y, −8.88 eV for Ta and −1.10 eV for O, in equilibrium with O₂ gas at 1000 K and 1 bar and solid Y₃TaO₇ from the Materials Project.", "In that growth, with the Fermi level at the valence-band top, the formation energies, in the order in which the donors would pin it, are −2.24 eV for the O vacancy (2+), −1.97 eV for Ta on Y (2+), −3.02 eV for interstitial Ta (5+), −2.75 eV for Ta on O (7+), −1.26 eV for Y on O (5+), −0.36 eV for interstitial Y (3+), −0.41 eV for interstitial Ta (4+, spin 1/2), 0.12 eV for Ta on O (6+, spin 1/2), 1.88 eV for Ta on O (5+), 1.55 eV for Y on O (4+, spin 1/2), 4.65 eV for Ta on O (4+, spin 1/2), 4.89 eV for Y on O (3+), 3.27 eV for interstitial Y (2+, spin 1/2), 2.04 eV for Ta on Y (+, spin 1/2), 2.26 eV for the O vacancy (+, spin 1/2), 8.05 eV for Ta on O (3+, spin 1), 6.80 eV for O on Y (2+, spin 1/2), 9.16 eV for Y on O (2+, spin 1/2), 11.55 eV for Ta on O (2+, spin 1/2), 7.02 eV for O on Ta (+, spin 1), 7.33 eV for O on Y (+), 13.75 eV for Y on O (+, spin 1) and 15.66 eV for Ta on O (+). Around the O vacancy (2+), its 2 nearest Ta (at first 1.98 to 2.21 Å away) move by 0.1 to 0.5 Å outwards, and its nearest Y (at first 2.32 Å away) moves about 0.15 Å outwards.", "n-type limit: 0.39 eV, counted from the conduction-band bottom into the gap. With the Fermi level there, the Y vacancy (3−) and Y on Ta (2−) cost nothing. This is in the growth that favours n-type doping most, with chemical potentials, counted from the elements at 0 K, of −3.59 eV for Y, 0.00 eV for Ta and −4.45 eV for O, in equilibrium with elemental Ta.", "In that growth, with the Fermi level at the conduction-band bottom, the formation energies, in the order in which the acceptors would pin it, are −1.17 eV for the Y vacancy (3−), −0.78 eV for Y on Ta (2−), −0.55 eV for the Ta vacancy (5−), −0.15 eV for interstitial O (2−), 0.11 eV for O on Y (5−), 2.55 eV for O on Y (4−, spin 1/2), 3.09 eV for the Ta vacancy (4−, spin 1/2), 4.95 eV for O on Ta (5−), 4.52 eV for O on Y (3−), 7.76 eV for O on Ta (4−, spin 1/2), 4.01 eV for the Y vacancy (2−, spin 1/2), 6.94 eV for Ta on O (3−), 3.03 eV for interstitial O (−, spin 1/2), 9.61 eV for O on Ta (3−), 10.35 eV for Y on O (3−), 3.48 eV for Y on Ta (−, spin 1/2), 7.28 eV for Ta on O (2−, spin 1/2), 7.85 eV for O on Y (2−, spin 1/2), 9.67 eV for Y on O (2−, spin 1/2), 12.17 eV for O on Ta (2−, spin 1/2), 7.29 eV for Ta on O (−), 10.09 eV for Y on O (−), 11.46 eV for O on Y (−) and 16.12 eV for O on Ta (−). Where a defect costs more at a greater charge, by these energies it never takes that charge with the Fermi level in the gap. For O on Ta (7−) there is only a rough estimate from PBEsol, by which it would pin the Fermi level later. Around the Y vacancy (3−), its 8 nearest O (at first 2.29 to 2.52 Å away) move about 0.2 Å outwards.", "O on Y (3+), O on Ta (3+) and O on Ta (2+) are left out, since each doesn't hold that charge here, and takes electrons from the valence band or from distant atoms. The Ta vacancy (6−) is left out, since it doesn't hold that charge here, and gives electrons to the conduction band or to distant atoms. Whether a defect holds a charge was tested only in PBEsol or r²SCAN, so a state that is left out might be held with the Fermi level between r²SCAN's band edge and HSE06's. A hole or an electron in a wide orbital that is made of a band's own states is taken to move with that band's edge from r²SCAN to HSE06. The formation energies above include that change, which is 0.73 eV for the Y vacancy (2−, spin 1/2) and 0.76 eV for Y on O (3−).", "A self-trapped electron in the perfect crystal, which isn't counted here, costs nothing with the Fermi level 0.49 eV below the conduction-band bottom, so by this method it pins the Fermi level there first."]}, "run_times": {"this_property": ["Our DFT code, r²SCAN single point (12 atoms, 72 k-points): 7 s on 4 vCPUs (AMD EPYC).", "Our DFT code, HSE06 single point with band energies (12 atoms, 40 k-points, bands at 4 k-points): 84 s on 16 vCPUs (Intel Xeon).", "Our DFT code, r²SCAN single point with band energies (12 atoms, 126 k-points, bands at 4 k-points): 8 s on 4 vCPUs (AMD EPYC).", "Our DFT code, r²SCAN DFPT Γ-point phonons, permittivity and Born charges with their ground state (12 atoms, 72 k-points, further k-points of its own for the field's response): 16 s on 16 vCPUs (AMD EPYC).", "pydefect, finite-size charge corrections, 148 runs: 2 to 4 s each on 4 vCPUs, summing to 6.2 min.", "Its runs, timed or not, include those on the perfect crystal, and any on an element, but not those behind its hull of competing phases."]}}